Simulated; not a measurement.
{"formula": "AuInS2", "space_group": "I-42m", "property": "orbital make-up of the electronic states", "method": {"name": "r²SCAN+rVV10, with Löwdin's projections of the states", "program": "our DFT code", "known_error": "In our tests on 61 crystals, our DFT code and VASP agreed within 0.05 eV on a centre and 1 point on a share nine times in ten, but another choice of orbitals often changes a share by 10 to 60% of itself, and typically moves a centre by 0.1 eV, or by 0.3 for an early metal's d and 0.7 for a metal's p."}, "notes": ["Our DFT code projects the states on free atoms' orbitals, made orthogonal by Löwdin's method, and our own script averages over energy, so counts and shares are approximate.", "A shell's centre is the mean energy of the middle 80% of its filled states, over all its element's atoms, and its marks are the means around their 10% and 90% points. Its count includes its share of the bonds, so a formally empty shell has one too.", "Energies are from the valence-band top, and states are counted down to −12 eV, or −17 for In 5s, In 5p and S 3p. A shell may have gaps between its marks, so its centre is a mean and needn't be a level. Weight in a distant band can pull a mark far out, and the centre too.", "The shares of the highest filled and the lowest empty state are means over any states that are degenerate with them. Those within 0.3 eV can differ, since a flatter band nearby can outweigh that state.", "The rest of the states lies in shells that aren't named, such as most elements' outer s, or in no orbital, as between the atoms. Most metals' empty p shells aren't projected on, so their neighbours' counts and shares take in part of that weight.", "These states are calculated without spin–orbit coupling, which would split Au 5d and In 5p.", "The remaining notes are on the crystal's structure and ground state.", "The gap in r²SCAN+rVV10 is typically 20 to 30% too narrow, by our tests.", "With spin–orbit coupling a gap in r²SCAN+rVV10 is usually too narrow, so it needn't be nearer the real one than the gap without."], "values": {"filled_shells": {"Au 5d": {"electrons_per_atom": 9.5, "centre_eV": -3.01, "lower_mark_eV": -4.8, "upper_mark_eV": -1.1}, "In 5s": {"electrons_per_atom": 1.0, "centre_eV": -6.05, "lower_mark_eV": -12.9, "upper_mark_eV": -2.5}, "In 5p": {"electrons_per_atom": 1.6, "centre_eV": null, "lower_mark_eV": null, "upper_mark_eV": -1.3}, "S 3p": {"electrons_per_atom": 4.6, "centre_eV": -2.67, "lower_mark_eV": -5.5, "upper_mark_eV": -0.7}}, "shares_within_0.3_eV_of_the_valence_band_top_percent": {"S 3p": 39, "Au 5d": 38, "In 5s": 1, "In 5p": 1, "the rest": 21}, "shares_within_0.3_eV_of_the_conduction_band_bottom_percent": {"In 5s": 42, "S 3p": 33, "Au 5d": 6, "In 5p": 5, "the rest": 14}, "shares_of_the_highest_filled_state_percent": {"Au 5d": 41, "S 3p": 34, "In 5s": 1, "the rest": 23}, "shares_of_the_lowest_empty_state_percent": {"In 5s": 42, "S 3p": 30, "Au 5d": 12, "the rest": 16}}, "structure": {"cell": {"a": 5.583, "c": 12.923}, "sites": [["Au", "4e", 0, 0, 0.1105], ["In", "4d", 0, 0.5, 0.25], ["S", "8i", 0.2092, 0.2092, 0.3701]], "relaxed_in": "r²SCAN+rVV10", "starting_structure": "a calculated one from the Open Quantum Materials Database"}, "ground_state": {"method": "r²SCAN+rVV10", "program": "our DFT code", "energy_above_hull_meV_per_atom": 60, "magnetic_order": "none"}, "notes_on_the_results": {"notes": ["Part of In 5p lies far down, among the s bands, which pull its lower mark down to −12.8 eV, and can pull its centre too, which comes out at −5.47 eV, so neither is given as a value.", "The remaining notes are on the crystal's structure and ground state.", "The crystal lies 60 meV per atom above another structure of this formula, one from OQMD in space group R-3m."]}, "run_times": {"this_property": ["Our DFT code, r²SCAN+rVV10 single point with density of states (8 atoms, 5×5×5 k-mesh, 11×11×11 k-mesh for the density of states): 31 s on 16 vCPUs (Intel Xeon)."]}}